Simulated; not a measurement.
{"formula": "SrIr6In12", "space_group": "R-3m", "property": "Mössbauer parameters", "of": {"nucleus": "193Ir"}, "method": {"name": "r²SCAN", "program": "dft", "known_error": "These runs use's own PAW data, which differ from the ground state's."}, "notes": ["Spin–orbit coupling is left out, which can move the gradients at and beside Ir and In. In our tests it moved some heavy elements' by next to nothing, and Bi's in Bi₂Se₃ by over half."], "structure": {"cell": {"a": 12.473, "c": 9.193}, "sites": [["Sr", "3a", 0, 0, 0], ["Ir", "18h", 0.139, 0.861, 0.594], ["In", "18g", 0.3787, 0, 0.5], ["In", "18h", 0.0887, 0.9113, 0.3266]], "relaxed_in": "r²SCAN", "starting_structure": "a calculated one from the Alexandria database"}, "values": {"sites": {"Ir": {"isomer_shift_mm_per_s": -0.52, "quadrupole_splitting_mm_per_s": 0.77, "Vzz_1e21_V_per_m2": 4.78, "asymmetry": 0.5, "Vzz_axis": "at 71° to its shortest bond (to In)"}}}, "ground_state": {"method": "r²SCAN", "program": "dft", "energy_above_hull_meV_per_atom": 70, "magnetic_order": "none"}, "notes_on_the_results": {"notes": ["The parameters are for atoms at rest. Velocities are for the γ ray of 73 keV. The splitting has the sign of eQVzz, for the ground level's tabulated quadrupole moment Q of +751 mb (Stone, IAEA, INDC(NDS)-0833, 2021).", "At Ir, a coarser mesh of k-points changes the quadrupole splitting by 0.07 mm/s.", "By Löwdin's projections in the DFT code, Ir's d orbitals hold 8.28 electrons, and dxy + dx²−y² − (dxz + dyz)/2 − dz² is −0.05, with z along the axis of Vzz. These counts move charge from anions to cations, so they compare only between sites with like neighbours, and to about 0.03 electron. A positive imbalance makes Vzz more positive, but uneven p orbitals, which aren't counted, often outweigh it.", "The isomer shift is against Ir metal, from the density at the nucleus by a straight line that is fitted to the measured shifts of 7 sites. So few sites make the known error itself unsure, and five of them are complex ions, which we calculated in salts of our own choice."]}, "run_times": {"this_property": ["r²SCAN single point with electric field gradients (19 atoms, 8×8×8 k-mesh): 2.8 min on 4 vCPUs (Intel Xeon).", "r²SCAN single point with electric field gradients on a coarser k-mesh as a check (19 atoms, 208 k-points): 83 s on 4 vCPUs (Intel Xeon).", "r²SCAN single point (19 atoms, 208 k-points): 31 s on 16 vCPUs (Intel Xeon).", "Together these used 25 vCPU-minutes."]}}